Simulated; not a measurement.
{"formula": "SrMgPdSn2", "space_group": "I-4m2", "property": "relaxed structure and formation energy", "method": {"name": "r²SCAN", "program": "dft", "known_error": "On alloys and other crystals with few anions or none in our tests, it missed measured formation enthalpies by 0.05 eV per atom and volumes by 1.5% on average. Its competing phases and elements may have used any of our builds. Put on one zero, their energies agreed within 0.13 meV per atom in nine of ten, but about one magnetic run in fifty ended in another state."}, "notes": ["A learned potential took the relaxation's first steps, and DFT finished it. No distortion of lower symmetry was looked for, except any that an order of spins or orbitals brings, so the crystal may be unstable against one.", "The values with spin–orbit coupling rest on a further run, with no atom moved. All the others leave it out.", "The hull is built from a list of measured and predicted phases of these elements, in the same method. Most of those were relaxed by a learned potential and then loosely by DFT, which in a few left the potential's cell as it was.", "In our tests the cohesive energies of 22 transition metals missed by 0.4 eV per atom on average, and a compound carries its elements' errors in proportion.", "The states at the Fermi level are averaged over about 0.1 eV.", "Our list of phases has no other structure of this formula, so none was compared.", "r²SCAN puts grey tin, the reference for Sn, about 0.1 eV per atom too far below white tin, the metal (against the real difference in Mehl et al., arXiv:2010.07168). So a metal's formation energy can be about 0.1 eV too high for each Sn atom, as our fit to measured intermetallics also finds, with a wide scatter. That changes its energy above the hull only where elemental Sn is a competing phase."], "values": {"formation_energy_eV_per_atom": -0.601, "energy_above_hull_meV_per_atom": 58, "cohesive_energy_eV_per_atom": 3.43, "band_gap_eV": 0.0, "states_at_fermi_level_per_eV_per_atom": 0.39, "unenhanced_sommerfeld_coefficient_mJ_per_K2_per_mol_of_atoms": 0.92, "density_g_per_cm3": 6.05, "volume_Å3_per_atom": 25.03, "magnetic_order": "none", "formation_energy_with_spin_orbit_eV_per_atom": -0.601, "band_gap_with_spin_orbit_eV": 0.0, "states_at_fermi_level_with_spin_orbit_per_eV_per_atom": 0.39, "dimensions_of_bonding": 3, "is_polar": false, "nearest_neighbours_Å": {"Mg–Sn": 2.78, "Pd–Sn": 2.78, "Sr–Sn": 3.52}, "neighbours": {"Sr": "8 Sn at 3.52 Å, 4 Mg at 3.78 Å and 4 Pd at 3.78 Å", "Mg": "4 Sn at 2.78 Å, 4 Pd at 3.22 Å and 4 Sr at 3.78 Å", "Pd": "4 Sn at 2.78 Å, 4 Mg at 3.22 Å and 4 Sr at 3.78 Å", "Sn": "2 Mg at 2.78 Å, 2 Pd at 2.78 Å, 1 Sn at 2.86 Å and 4 Sr at 3.52 Å"}, "lowest_mixture_of_other_formulas": [{"formula": "Mg2Pd3Sn2", "space_group": "R3m", "share_of_atoms": 0.467, "formation_energy_eV_per_atom": -0.64, "structure_is_from": "OQMD"}, {"formula": "SrSn2", "space_group": "P6_3mc", "share_of_atoms": 0.2, "formation_energy_eV_per_atom": -0.604, "structure_is_by_analogy": true}, {"formula": "SrMgSn", "space_group": "Pnma", "share_of_atoms": 0.2, "formation_energy_eV_per_atom": -0.667, "structure_is_from": "the Materials Project"}, {"formula": "SrSn", "space_group": "Cmcm", "share_of_atoms": 0.133, "formation_energy_eV_per_atom": -0.795, "structure_is_from": "the Materials Project"}], "energy_above_that_mixture_meV_per_atom": 58}, "structure": {"cell": {"a": 4.549, "c": 12.096}, "sites": [["Sr", "2a", 0, 0, 0], ["Mg", "2c", 0, 0.5, 0.25], ["Pd", "2d", 0, 0.5, 0.75], ["Sn", "4e", 0, 0, 0.382]], "relaxed_in": "r²SCAN", "before_relaxation": {"source": "a calculated one from the Alexandria database", "space_group": "I-4m2", "cell": {"a": 4.552, "c": 12.26}, "sites": [["Sr", "2a", 0, 0, 0], ["Mg", "2c", 0, 0.5, 0.25], ["Pd", "2d", 0, 0.5, 0.75], ["Sn", "4e", 0, 0, 0.3827]]}}, "notes_on_the_results": {"notes": ["The formation energy is relative to fcc Sr (ferromagnetic in r²SCAN, unlike the real metal; the moments lower that metal by about 8 meV per Sr atom), hcp Mg, fcc Pd (ferromagnetic in r²SCAN, unlike the real metal; the moments lower that metal by about 10 meV per Pd atom) and grey Sn.", "No lower state came from starting with parallel or opposed spins."]}, "run_times": {"relaxation_and_ground_state": ["The learned potential PET-MAD, first guess at the structure, which DFT may not use (5 atoms): 12 s on 4 vCPUs (Intel Xeon).", "r²SCAN single point, 9 runs: from 7 s (5 atoms, 75 k-points, spin-polarised) to 21 s (10 atoms, 128 k-points, spin-polarised, light settings) on 4 vCPUs (Intel Xeon), summing to 2.1 min.", "r²SCAN single point (10 atoms, 144 k-points, spin-polarised, light settings): 6 s on 16 vCPUs (AMD EPYC).", "r²SCAN relaxation (5 atoms, 288 k-points, 4 steps): 13 s on 4 vCPUs (Intel Xeon).", "r²SCAN relaxation (5 atoms, 800 k-points, 5 steps): 16 s on 16 vCPUs (Intel Xeon).", "r²SCAN single point with band energies (5 atoms, 400 k-points, bands at 153 k-points): 22 s on 4 vCPUs (Intel Xeon).", "r²SCAN single point with density of states (5 atoms, 147 k-points, 1,176-point k-mesh for the density of states): 20 s on 4 vCPUs (Intel Xeon).", "r²SCAN+SOC single point with density of states (5 atoms, 147 k-points, 1,176-point k-mesh for the density of states): 8 s on 16 vCPUs (AMD EPYC).", "Together these used 21 vCPU-minutes."]}}